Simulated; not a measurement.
{"formula": "Ga2Te2Se", "space_group": "Cc", "property": "quasiparticle band gap", "method": {"name": "G₀W₀ from r²SCAN, without phonons or spin–orbit coupling, but for the values that name the coupling", "program": "dft", "known_error": "In our tests on 16 semiconductors with heavy atoms, none an oxide, G₀W₀ from r²SCAN missed the measured band gap by 0.2 eV on average without spin–orbit coupling, and by 0.13 with it."}, "notes": ["For the gap with spin–orbit coupling, each band edge is moved as the coupling moves it in r²SCAN.", "The DFT code gives the quasiparticle levels, and our own scripts extrapolate them in plane waves and k-points and interpolate them onto a denser mesh of k-points."], "structure": {"cell": {"a": 12.297, "b": 7.06, "c": 7.907, "beta": 120.76}, "sites": [["Ga", "4a", 0, 0.057, 0], ["Ga", "4a", 0.1551, 0.3948, 0.4973], ["Te", "4a", 0.0133, 0.4159, 0.1093], ["Te", "4a", 0.3562, 0.3877, 0.1137], ["Se", "4a", 0.1992, 0.0888, 0.6331]], "relaxed_in": "r²SCAN+rVV10", "starting_structure": "a calculated one from the Open Quantum Materials Database"}, "values": {"band_gap_eV": 2.24, "gap_type": "direct", "valence_top_at": "Γ", "conduction_bottom_at": "Γ", "least_direct_gap_eV": 2.24, "numerical_error_eV": 0.07, "quasiparticle_weight_at_valence_top": 0.76, "quasiparticle_weight_at_conduction_bottom": 0.78, "gap_between_the_same_states_in_r²SCAN_eV": 1.5, "gap_between_the_same_states_with_bare_exchange_eV": 7.1, "band_gap_with_spin_orbit_eV": 2.06, "least_direct_gap_with_spin_orbit_eV": 2.06}, "measured": ["Measured on Ga2SeTe2 (defect zincblende with ordered vacancy planes, F-43m): band gap 1.22 eV (optical transmission and reflectance).", "Measured on Ga2SeTe2 (defect zincblende, vacancies without long-range order, F-43m): band gap 1.27 eV (optical transmission and reflectance)."], "ground_state": {"method": "r²SCAN+rVV10", "program": "dft", "energy_above_hull_meV_per_atom": 15, "band_gap_eV": 1.47, "band_gap_with_spin_orbit_eV": 1.29, "magnetic_order": "none"}, "notes_on_the_results": {"notes": ["G₀W₀ starts from r²SCAN without rVV10, whose gap on this structure is 1.49 eV.", "On 16 k-points, with the screening and the empty bands cut off at 100 eV, G₀W₀'s gap is an unconverged 2.13 eV. Extrapolating the mesh, from 8 and 16 points, changes that by +0.06 eV. Extrapolating the basis, by runs with harder PAW files and cutoffs of up to 260 eV on a coarser mesh, and by a remainder that is fitted to higher cutoffs in small cells, changes it by +0.05 eV. The numerical error is about ±0.07 eV, mostly from the k-mesh."]}, "run_times": {"this_property": ["G₀W₀@r²SCAN quasiparticle energies with their ground state, 3 runs (10 atoms): from 23 s (4 k-points, 744 bands, 100 eV screening cutoff) to 59 s (4 k-points, 811 bands, 105 eV screening cutoff) on 4 vCPUs (Intel Xeon), summing to 2.1 min.", "G₀W₀@r²SCAN quasiparticle energies with their ground state, 2 runs (10 atoms): 20 s (16 k-points, 744 bands, 100 eV screening cutoff) and 22 s (4 k-points, 1,510 bands, 165 eV screening cutoff) on 16 vCPUs (AMD EPYC).", "G₀W₀@r²SCAN quasiparticle energies with their ground state (10 atoms, 4 k-points, 2,898 bands, 260 eV screening cutoff): 58 s on 60 vCPUs (Intel Xeon).", "r²SCAN+rVV10 single point with band energies, 2 runs (10 atoms, 36 k-points): 12 s (bands at 1 k-point) and 14 s (bands at 4 k-points) on 4 vCPUs (Intel Xeon).", "r²SCAN single point, 2 runs (10 atoms): 23 s (36 k-points) and 35 s (135 k-points) on 4 vCPUs (AMD EPYC).", "r²SCAN single point with band energies (10 atoms, 36 k-points, bands at 75 k-points): 13 s on 16 vCPUs (AMD EPYC).", "r²SCAN single point with band energies, 2 runs (10 atoms, 36 k-points): 17 s (bands at 15 k-points) and 18 s (bands at 22 k-points) on 4 vCPUs (AMD EPYC).", "r²SCAN+SOC single point with band energies (10 atoms, 36 k-points, with a search for the band edges over many further k-points): 39 s on 16 vCPUs (Intel Xeon).", "r²SCAN single point with band energies (10 atoms, 36 k-points, bands at 1 k-point): 14 s on 4 vCPUs (Intel Xeon).", "Together these used 1.7 vCPU-hours."]}}